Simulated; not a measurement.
{"formula": "BaAg4Al9", "space_group": "I4/mcm", "property": "orbital make-up of the electronic states", "method": {"name": "r²SCAN, with Löwdin's projections of the states", "program": "our DFT code", "known_error": "In our tests on 61 crystals, our DFT code and VASP agreed within 0.05 eV on a centre and 1 point on a share nine times in ten, but another choice of orbitals often changes a share by 10 to 60% of itself, and typically moves a centre by 0.1 eV, or by 0.3 for an early metal's d and 0.7 for a metal's p."}, "notes": ["Our DFT code projects the states on free atoms' orbitals, made orthogonal by Löwdin's method, and our own script averages over energy, so counts and shares are approximate.", "A shell's centre is the mean energy of the middle 80% of its filled states, over all its element's atoms, and its marks are the means around their 10% and 90% points. Its count includes its share of the bonds, so a formally empty shell has one too.", "Energies are from the Fermi level, and states are counted down to −12 eV, or −17 for Ba 5p and Al 3p. A shell may have gaps between its marks, so its centre is a mean and needn't be a level. Weight in a distant band can pull a mark far out, and the centre too.", "Densities of states are of both spins, and are converged to about 5%, except beside narrow peaks and in dips. Those at the Fermi level are averaged over about 0.1 eV, so beside a steep edge they take in its tail.", "The empty d shell of Ba is projected on for the shares, and not for the counts.", "The d shell of Ba is wide enough to take in part of the neighbours' states, so its weight at the Fermi level can be too high.", "These states are calculated without spin–orbit coupling, which would split Ba 5p."], "caution": "Some of these results are doubtful; see the notes after them.", "structure": {"cell": {"a": 8.95, "c": 13.128}, "sites": [["Ba", "4a", 0, 0, 0.25], ["Ag", "16l", 0.1739, 0.6739, 0.1238], ["Al", "4d", 0, 0.5, 0], ["Al", "16k", 0.0666, 0.2042, 0], ["Al", "16l", 0.1215, 0.6215, 0.3233]], "relaxed_in": "r²SCAN", "starting_structure": "a calculated one from the Alexandria database"}, "values": {"filled_shells": {"Ba 5p": {"electrons_per_atom": 6.0, "centre_eV": -14.01, "lower_mark_eV": -14.1, "upper_mark_eV": -13.2}, "Ag 4d": {"electrons_per_atom": 9.7, "centre_eV": -6.2, "lower_mark_eV": -7.1, "upper_mark_eV": -4.9}, "Al 3p": {"electrons_per_atom": 2.4, "centre_eV": -4.18, "lower_mark_eV": -8.5, "upper_mark_eV": -1.1}}, "states_at_the_fermi_level_per_eV_per_atom": 0.39, "mean_states_per_eV_per_atom_in_ranges_from_the_fermi_level": {"−1.5 to 0 eV": 0.27, "−0.3 to 0 eV": 0.31, "0 to 0.3 eV": 0.37, "0 to 1.5 eV": 0.4}, "shares_at_the_fermi_level_percent": {"Al 3p": 42, "Ba 5d": 8, "Ag 4d": 7, "the rest": 43}, "states_at_the_fermi_level_per_eV_per_atom_of_its_element": {"Ba 5d": 0.42, "Ag 4d": 0.095, "Al 3p": 0.26}}, "ground_state": {"method": "r²SCAN", "program": "our DFT code", "energy_above_hull_meV_per_atom": 5, "magnetic_order": "none"}, "notes_on_the_results": {"notes": ["Within 1.5 eV of the Fermi level the density of states, per eV and atom and averaged over about 0.1 eV, is highest (0.50) at the upper end of that range. Within 1.5 eV of the Fermi level it is lowest (0.19) at −1.40 eV.", "The rest of the states lies in shells that aren't named, such as most elements' outer s, or in no orbital, as between the atoms. At the Fermi level it is so large that the named shells are a poor description. Most metals' empty p shells aren't projected on, so their neighbours' counts and shares take in part of that weight."]}, "run_times": {"this_property": ["Our DFT code, r²SCAN single point with density of states, 2 runs (28 atoms, 6×6×6 k-mesh, 10×10×10 k-mesh for the density of states): 38 to 43 s each on 16 vCPUs (AMD EPYC).", "Of these, the runs added for the analysis of the shells (methods run: r²SCAN) used 10 vCPU-minutes.", "Of these, the runs added for the analysis of the Fermi level (methods run: r²SCAN) used 11 vCPU-minutes.", "A calculation may also rest on runs that weren't added for it."]}}